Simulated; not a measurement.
{"material": "amorphous Er₀.₆Si₀.₄O₁.₇ on Si", "family": "amorphous insulators on silicon, germanium and other cubic channels", "design": {"channel": "Si", "host": "Er", "guest": "Si", "share": 0.4, "nitrogen": 0}, "what": "one periodic stack of amorphous Er₀.₆Si₀.₄O₁.₇ and Si(001), with two interfaces", "formula": "Er26O89Si105", "method": "A stack is periodic, with two abrupt interfaces on Si(001), and has no native oxide, interlayer, hydrogen or fixed charge. The insulator has just enough extra anions to take the electrons of the faces' cut bonds. The insulator was melted and quenched between the faces by the learned potential PET-MAD, with every mass set to 25 u, under restraints that keep the channel whole, its back bonds free of anions, the anions apart and the film unpolarised. Then r²SCAN relaxed it for up to about eight steps at one k-point, with the channel's inner planes held, and lined up the two sides by the potentials at their atoms. The insulator's edges are medians over 6 cells of the glass alone, which PET-MAD quenched and r²SCAN relaxed. They are from PBE0 with 1/ε∞ of exact exchange, in one snapshot of PET-MAD's zero-point and 300 K vibrations. The channel's edges are HSE06's at r²SCAN's lattice, with the valence edge raised as spin–orbit coupling raises r²SCAN's. The code is our DFT code, but for the channel's lattice and spin–orbit shift and the glass's ε∞, which are VASP's.", "check_against_measurements": {"summary": "This method failed its check, against internal photoemission from one group on 12 channels and photoemission from seven groups on silicon. Between channels, a change in the insulator's conduction edge over the channel's valence edge was 0.68 eV off (root mean square), where 0.5 was allowed and predicting no change gives 0.70. A change of insulator was 0.69 eV off for electrons, against 0.64, and 0.87 for holes, against 0.92. Without silica, both were about twice as far off as predicting no change. Against internal photoemission, the conduction edges of insulators other than silica lay 0.5 eV too low on silicon, on average, and 0.5 eV too high on germanium. Barriers for holes were 0.7 eV too high on average, and Al₂O₃'s and HfO₂'s on silicon 0.9 to 2.3 eV too high. Nine of the alloy channels weren't compared, SiGe among them. The channel's gap, which the barrier for electrons subtracts, is unchecked, as are the density, the permittivity and the bonds.", "properties": {}}, "known_limit": "Where our DFT code holds a lanthanide's 4f shell in the core, it uses pslibrary's PAW files with an added f projector. That projector was set by agreement with VASP, so a repeat in VASP isn't wholly independent.", "caveats": ["The potential feels no long-range field, and it sets where the ions near the interface end up, and so the interface's dipole. Melting eight pairs again in r²SCAN moved their mean barriers by up to 0.7 eV, and the standard errors leave that out.", "A stack has a gap if r²SCAN gives it over 0.3 eV at its one k-point. The others are averaged in, and the mean is unsound if they are the majority.", "The learned potential treated Er as Y. DFT has Er with its 4f shell in the core, so the edges leave out any 4f levels.", "By our own rule, a cell is partly crystallised if its cations' strongest Bragg peak is over half a perfect crystal's. Glassy ones have 0.15 to 0.4 of it, and some lie between.", "The hybrid's gaps of these glasses can miss those of real films by about 2 eV either way. Silica's is 9.9 eV against a measured 8.9 (Afanas'ev and Stesmans, 2000)."], "this_stack": {"electron_barrier_ev": 2.607, "hole_barrier_ev": 3.126, "r2scan_gap_at_one_k_point_ev": 1.163}, "mean_of_all_stacks": {"electron_barrier_ev": 2.147, "hole_barrier_ev": 3.586, "percent_with_a_gap": 100.0}, "partly_crystallised": false, "strongest_bragg_peak_of_the_cations": 0.189, "mean_atom_of_the_channel_faces": {"bonds_to_insulator_anions": 2.0, "bonds_to_insulator_cations": 0.0, "bonds_along_the_face": 0.0, "share_with_under_four_bonds": 0.0}, "largest_force_left_ev_angstrom": 0.316, "quench_ps": 14.1, "structure_from_learned_potential": {"lattice_angstrom": [[10.88, 0.0, 0.0], [0.0, 10.88, 0.0], [0.0, 0.0, 31.284]], "sites_fractional": [["Si", 0.9767, 0.9713, 0.4285], ["Si", 0.2637, 0.2648, 0.4321], ["Si", 0.0315, 0.5027, 0.4374], ["Si", 0.2016, 0.742, 0.4403], ["Si", 0.522, 0.0284, 0.4395], ["Si", 0.7301, 0.2382, 0.4355], ["Si", 0.46, 0.4841, 0.4373], ["Si", 0.7775, 0.7582, 0.4445], ["Si", 0.1311, 0.3765, 0.3879], ["Si", 0.3766, 0.1208, 0.3925], ["Si", 0.1175, 0.8683, 0.387], ["Si", 0.3622, 0.6369, 0.397], ["Si", 0.6183, 0.3826, 0.3946], ["Si", 0.8725, 0.1296, 0.3917], ["Si", 0.6251, 0.8679, 0.3999], ["Si", 0.8755, 0.6145, 0.3969], ["Si", 0.0001, 0.2506, 0.3477], ["Si", 0.2505, 0.9984, 0.3483], ["Si", 0.9913, 0.7394, 0.3475], ["Si", 0.2541, 0.5071, 0.3476], ["Si", 0.4996, 0.2507, 0.3489], ["Si", 0.7455, 0.9952, 0.3505], ["Si", 0.4986, 0.7521, 0.3521], ["Si", 0.7489, 0.5, 0.3502], ["Si", 0.125, 0.125, 0.3043], ["Si", 0.375, 0.375, 0.3043], ["Si", 0.125, 0.625, 0.3043], ["Si", 0.375, 0.875, 0.3043], ["Si", 0.625, 0.125, 0.3043], ["Si", 0.875, 0.375, 0.3043], ["Si", 0.625, 0.625, 0.3043], ["Si", 0.875, 0.875, 0.3043], ["Si", 0.0, 0.0, 0.2608], ["Si", 0.25, 0.25, 0.2608], ["Si", 0.0, 0.5, 0.2608], ["Si", 0.25, 0.75, 0.2608], ["Si", 0.5, 0.0, 0.2608], ["Si", 0.75, 0.25, 0.2608], ["Si", 0.5, 0.5, 0.2608], ["Si", 0.75, 0.75, 0.2608], ["Si", 0.125, 0.375, 0.2174], ["Si", 0.375, 0.125, 0.2174], ["Si", 0.125, 0.875, 0.2174], ["Si", 0.375, 0.625, 0.2174], ["Si", 0.625, 0.375, 0.2174], ["Si", 0.875, 0.125, 0.2174], ["Si", 0.625, 0.875, 0.2174], ["Si", 0.875, 0.625, 0.2174], ["Si", 0.0, 0.25, 0.1739], ["Si", 0.25, 0.0, 0.1739], ["Si", 0.0, 0.75, 0.1739], ["Si", 0.25, 0.5, 0.1739], ["Si", 0.5, 0.25, 0.1739], ["Si", 0.75, 0.0, 0.1739], ["Si", 0.5, 0.75, 0.1739], ["Si", 0.75, 0.5, 0.1739], ["Si", 0.125, 0.125, 0.1304], ["Si", 0.375, 0.375, 0.1304], ["Si", 0.125, 0.625, 0.1304], ["Si", 0.375, 0.875, 0.1304], ["Si", 0.625, 0.125, 0.1304], ["Si", 0.875, 0.375, 0.1304], ["Si", 0.625, 0.625, 0.1304], ["Si", 0.875, 0.875, 0.1304], ["Si", 0.0026, 0.0005, 0.0876], ["Si", 0.2599, 0.2479, 0.086], ["Si", 0.0001, 0.4981, 0.0897], ["Si", 0.2571, 0.7486, 0.0872], ["Si", 0.5027, 0.0028, 0.0817], ["Si", 0.7524, 0.245, 0.0853], ["Si", 0.4999, 0.4971, 0.0852], ["Si", 0.7477, 0.7522, 0.0885], ["Si", 0.1353, 0.3858, 0.0479], ["Si", 0.3826, 0.1352, 0.0349], ["Si", 0.138, 0.8817, 0.0461], ["Si", 0.3761, 0.6257, 0.0406], ["Si", 0.6313, 0.3735, 0.042], ["Si", 0.8809, 0.1196, 0.041], ["Si", 0.6392, 0.874, 0.0392], ["Si", 0.8756, 0.6245, 0.049], ["Si", 0.0356, 0.2385, 0.0083], ["Si", 0.2286, 0.0216, 0.9967], ["Si", 0.0065, 0.7501, 0.0115], ["Si", 0.2059, 0.5421, 0.9994], ["Si", 0.517, 0.2653, 0.9895], ["Si", 0.8074, 0.9525, 0.9962], ["Si", 0.5364, 0.72, 0.0], ["Si", 0.7475, 0.5167, 0.0023], ["O", 0.0876, 0.1856, 0.6471], ["Er", 0.0996, 0.149, 0.7174], ["Si", 0.1787, 0.3045, 0.6399], ["O", 0.3195, 0.124, 0.6949], ["O", 0.5116, 0.4404, 0.8057], ["O", 0.3467, 0.8604, 0.6929], ["O", 0.0124, 0.8607, 0.5403], ["Si", 0.2563, 0.0509, 0.9033], ["O", 0.1154, 0.6229, 0.4531], ["O", 0.6622, 0.1511, 0.8896], ["O", 0.7479, 0.2864, 0.7569], ["O", 0.818, 0.2403, 0.9418], ["O", 0.5473, 0.0713, 0.6831], ["O", 0.1049, 0.4268, 0.6236], ["O", 0.3246, 0.4394, 0.8649], ["O", 0.6865, 0.4527, 0.6019], ["Si", 0.7133, 0.1358, 0.9366], ["Er", 0.7376, 0.1322, 0.8156], ["O", 0.8065, 0.7659, 0.7733], ["Er", 0.5208, 0.8256, 0.8886], ["O", 0.3719, 0.3642, 0.4453], ["Er", 0.2639, 0.8882, 0.7559], ["Si", 0.4052, 0.4835, 0.5306], ["O", 0.0218, 0.3247, 0.9646], ["O", 0.2909, 0.2564, 0.6112], ["O", 0.1578, 0.0821, 0.7838], ["O", 0.7907, 0.2877, 0.4797], ["Er", 0.295, 0.2161, 0.5432], ["O", 0.3791, 0.9898, 0.8787], ["Er", 0.4658, 0.7035, 0.6953], ["O", 0.9872, 0.306, 0.7489], ["O", 0.3973, 0.6066, 0.5628], ["O", 0.4908, 0.3702, 0.5437], ["O", 0.3785, 0.7008, 0.8739], ["Er", 0.3372, 0.3187, 0.8034], ["Er", 0.9957, 0.6632, 0.7672], ["O", 0.2138, 0.3454, 0.6907], ["O", 0.2952, 0.4718, 0.7576], ["Er", 0.5856, 0.4004, 0.7414], ["O", 0.7651, 0.7102, 0.4925], ["O", 0.8732, 0.5082, 0.543], ["O", 0.0457, 0.0117, 0.4738], ["Er", 0.9609, 0.5448, 0.6598], ["O", 0.1229, 0.1274, 0.9913], ["O", 0.7397, 0.339, 0.8395], ["O", 0.4862, 0.3509, 0.9484], ["Er", 0.4229, 0.5569, 0.9204], ["O", 0.0172, 0.4135, 0.4784], ["O", 0.6961, 0.238, 0.5655], ["Si", 0.4536, 0.0445, 0.8359], ["O", 0.4609, 0.232, 0.7527], ["O", 0.6623, 0.7999, 0.7087], ["O", 0.0694, 0.6385, 0.5817], ["O", 0.9352, 0.9357, 0.6486], ["Er", 0.9344, 0.3576, 0.821], ["O", 0.4788, 0.537, 0.4868], ["Er", 0.3645, 0.9908, 0.642], ["O", 0.2013, 0.2136, 0.4752], ["O", 0.6086, 0.1533, 0.9733], ["Si", 0.0925, 0.1246, 0.8281], ["O", 0.5947, 0.5228, 0.8888], ["Si", 0.6823, 0.59, 0.6218], ["Si", 0.8607, 0.2777, 0.7224], ["Er", 0.1781, 0.3547, 0.9042], ["O", 0.2467, 0.9698, 0.9474], ["O", 0.6297, 0.1315, 0.4467], ["O", 0.8607, 0.6293, 0.7111], ["Si", 0.4835, 0.7248, 0.5758], ["O", 0.483, 0.8295, 0.5399], ["O", 0.1381, 0.2705, 0.8353], ["Er", 0.6008, 0.8601, 0.7824], ["O", 0.1, 0.6484, 0.9881], ["O", 0.0854, 0.5339, 0.7195], ["O", 0.6169, 0.7405, 0.8381], ["O", 0.6544, 0.9987, 0.5465], ["Er", 0.7499, 0.9938, 0.691], ["O", 0.1788, 0.7279, 0.7884], ["Er", 0.8825, 0.704, 0.5546], ["O", 0.4687, 0.0118, 0.4884], ["Si", 0.1164, 0.923, 0.5113], ["O", 0.4185, 0.7774, 0.619], ["O", 0.9023, 0.5465, 0.8114], ["O", 0.4076, 0.9812, 0.7928], ["Si", 0.0616, 0.8781, 0.6667], ["O", 0.2666, 0.4335, 0.5289], ["O", 0.9668, 0.3919, 0.8922], ["Er", 0.6731, 0.2812, 0.6358], ["O", 0.8203, 0.647, 0.6225], ["Er", 0.0337, 0.056, 0.5933], ["O", 0.4533, 0.1908, 0.8393], ["O", 0.2468, 0.4888, 0.9532], ["Er", 0.9916, 0.2104, 0.4951], ["O", 0.4311, 0.7422, 0.7638], ["O", 0.4845, 0.75, 0.9526], ["O", 0.0965, 0.9395, 0.7127], ["Er", 0.0709, 0.4582, 0.5501], ["O", 0.0811, 0.2499, 0.5536], ["O", 0.2764, 0.1909, 0.9152], ["Si", 0.7454, 0.0981, 0.5696], ["O", 0.5179, 0.3036, 0.6802], ["O", 0.8857, 0.1383, 0.7058], ["O", 0.2053, 0.8271, 0.4842], ["Er", 0.6944, 0.5619, 0.8281], ["Er", 0.2183, 0.6926, 0.6221], ["O", 0.708, 0.0188, 0.7606], ["O", 0.4269, 0.0534, 0.5717], ["Er", 0.3459, 0.6239, 0.811], ["Si", 0.4576, 0.1793, 0.704], ["O", 0.9108, 0.8445, 0.9854], ["O", 0.8732, 0.8753, 0.4446], ["O", 0.8231, 0.4733, 0.9591], ["O", 0.6371, 0.611, 0.988], ["O", 0.5901, 0.9842, 0.8412], ["Si", 0.5081, 0.977, 0.5376], ["O", 0.3, 0.5782, 0.6793], ["O", 0.7448, 0.086, 0.6221], ["O", 0.8235, 0.3635, 0.6808], ["O", 0.1686, 0.9134, 0.6295], ["O", 0.183, 0.0242, 0.5413], ["Er", 0.7011, 0.4102, 0.5316], ["Si", 0.2241, 0.4865, 0.7118], ["Si", 0.8994, 0.3626, 0.9368], ["O", 0.6034, 0.583, 0.6646], ["O", 0.6496, 0.5921, 0.7534], ["O", 0.1425, 0.0413, 0.8687], ["O", 0.942, 0.1351, 0.8265], ["O", 0.7689, 0.9999, 0.9478], ["Si", 0.7455, 0.6928, 0.7332], ["Er", 0.5643, 0.3313, 0.8765], ["O", 0.0692, 0.7292, 0.6677], ["O", 0.881, 0.0908, 0.5485], ["O", 0.6233, 0.6785, 0.5834]]}, "structure_after_r2scan": {"lattice_angstrom": [[10.88, 0.0, 0.0], [0.0, 10.88, 0.0], [0.0, 0.0, 31.284]], "sites_fractional": [["Si", 0.9721, 0.9733, 0.4268], ["Si", 0.2591, 0.2632, 0.4311], ["Si", 0.0325, 0.5049, 0.4367], ["Si", 0.2006, 0.7436, 0.4386], ["Si", 0.52, 0.0344, 0.4389], ["Si", 0.7279, 0.242, 0.4352], ["Si", 0.4579, 0.4785, 0.4388], ["Si", 0.7748, 0.759, 0.442], ["Si", 0.1298, 0.3781, 0.3874], ["Si", 0.3742, 0.1216, 0.3919], ["Si", 0.1154, 0.8699, 0.3861], ["Si", 0.3638, 0.6361, 0.3984], ["Si", 0.6154, 0.3837, 0.3944], ["Si", 0.8697, 0.1331, 0.3913], ["Si", 0.6221, 0.8707, 0.4002], ["Si", 0.8747, 0.6144, 0.3968], ["Si", 0.9999, 0.2512, 0.3473], ["Si", 0.2502, 0.998, 0.3476], ["Si", 0.9906, 0.7386, 0.3471], ["Si", 0.255, 0.5077, 0.3477], ["Si", 0.4986, 0.2507, 0.3486], ["Si", 0.7443, 0.9953, 0.3502], ["Si", 0.4982, 0.7517, 0.352], ["Si", 0.7484, 0.4995, 0.3498], ["Si", 0.125, 0.125, 0.3043], ["Si", 0.375, 0.375, 0.3043], ["Si", 0.125, 0.625, 0.3043], ["Si", 0.375, 0.875, 0.3043], ["Si", 0.625, 0.125, 0.3043], ["Si", 0.875, 0.375, 0.3043], ["Si", 0.625, 0.625, 0.3043], ["Si", 0.875, 0.875, 0.3043], ["Si", 0.0, 0.0, 0.2608], ["Si", 0.25, 0.25, 0.2608], ["Si", 0.0, 0.5, 0.2608], ["Si", 0.25, 0.75, 0.2608], ["Si", 0.5, 0.0, 0.2608], ["Si", 0.75, 0.25, 0.2608], ["Si", 0.5, 0.5, 0.2608], ["Si", 0.75, 0.75, 0.2608], ["Si", 0.125, 0.375, 0.2174], ["Si", 0.375, 0.125, 0.2174], ["Si", 0.125, 0.875, 0.2174], ["Si", 0.375, 0.625, 0.2174], ["Si", 0.625, 0.375, 0.2174], ["Si", 0.875, 0.125, 0.2174], ["Si", 0.625, 0.875, 0.2174], ["Si", 0.875, 0.625, 0.2174], ["Si", 0.0, 0.25, 0.1739], ["Si", 0.25, 0.0, 0.1739], ["Si", 0.0, 0.75, 0.1739], ["Si", 0.25, 0.5, 0.1739], ["Si", 0.5, 0.25, 0.1739], ["Si", 0.75, 0.0, 0.1739], ["Si", 0.5, 0.75, 0.1739], ["Si", 0.75, 0.5, 0.1739], ["Si", 0.125, 0.125, 0.1304], ["Si", 0.375, 0.375, 0.1304], ["Si", 0.125, 0.625, 0.1304], ["Si", 0.375, 0.875, 0.1304], ["Si", 0.625, 0.125, 0.1304], ["Si", 0.875, 0.375, 0.1304], ["Si", 0.625, 0.625, 0.1304], ["Si", 0.875, 0.875, 0.1304], ["Si", 0.0045, 0.9998, 0.0875], ["Si", 0.2563, 0.2499, 0.0848], ["Si", 0.0009, 0.4968, 0.0892], ["Si", 0.2582, 0.7481, 0.0859], ["Si", 0.5031, 0.001, 0.0813], ["Si", 0.7513, 0.2458, 0.0854], ["Si", 0.4987, 0.4977, 0.084], ["Si", 0.7457, 0.7524, 0.0875], ["Si", 0.1301, 0.385, 0.0444], ["Si", 0.3799, 0.1322, 0.0351], ["Si", 0.138, 0.8808, 0.0448], ["Si", 0.3738, 0.6241, 0.037], ["Si", 0.6302, 0.3723, 0.0408], ["Si", 0.8792, 0.1182, 0.0417], ["Si", 0.634, 0.871, 0.0362], ["Si", 0.8746, 0.6229, 0.0492], ["Si", 0.0279, 0.236, 0.0054], ["Si", 0.2258, 0.023, 0.9949], ["Si", 0.0058, 0.7471, 0.0114], ["Si", 0.203, 0.5392, 0.9953], ["Si", 0.5165, 0.2551, 0.9905], ["Si", 0.8093, 0.9512, 0.9972], ["Si", 0.5315, 0.7172, 0.9935], ["Si", 0.7459, 0.519, 0.0019], ["O", 0.0517, 0.1881, 0.6481], ["Er", 0.069, 0.1535, 0.7177], ["Si", 0.1531, 0.2953, 0.6382], ["O", 0.2924, 0.1193, 0.6948], ["O", 0.4896, 0.4544, 0.794], ["O", 0.3146, 0.8513, 0.6847], ["O", 0.0084, 0.8498, 0.5348], ["Si", 0.242, 0.0568, 0.8994], ["O", 0.1155, 0.6251, 0.4537], ["O", 0.6485, 0.1187, 0.8891], ["O", 0.7241, 0.277, 0.7623], ["O", 0.7801, 0.2573, 0.9341], ["O", 0.5156, 0.0679, 0.6803], ["O", 0.0854, 0.4162, 0.619], ["O", 0.2932, 0.4518, 0.8574], ["O", 0.72, 0.4608, 0.6028], ["Si", 0.7067, 0.1261, 0.9356], ["Er", 0.7136, 0.1263, 0.8138], ["O", 0.794, 0.7626, 0.7613], ["Er", 0.5057, 0.8253, 0.881], ["O", 0.367, 0.3607, 0.446], ["Er", 0.2405, 0.8941, 0.749], ["Si", 0.4078, 0.4827, 0.5356], ["O", 0.0031, 0.3064, 0.9589], ["O", 0.2566, 0.2206, 0.6107], ["O", 0.1238, 0.0745, 0.7809], ["O", 0.7904, 0.2974, 0.4786], ["Er", 0.2726, 0.202, 0.5411], ["O", 0.3622, 0.9951, 0.8736], ["Er", 0.4516, 0.7086, 0.6905], ["O", 0.9545, 0.311, 0.745], ["O", 0.3728, 0.6186, 0.5576], ["O", 0.5097, 0.4049, 0.5606], ["O", 0.3659, 0.705, 0.8634], ["Er", 0.3349, 0.3311, 0.7999], ["Er", 0.9698, 0.65, 0.758], ["O", 0.1995, 0.3445, 0.6863], ["O", 0.2606, 0.4725, 0.7544], ["Er", 0.5774, 0.3934, 0.732], ["O", 0.7613, 0.7093, 0.4902], ["O", 0.8825, 0.5142, 0.5408], ["O", 0.0382, 0.0165, 0.4725], ["Er", 0.9576, 0.5698, 0.6466], ["O", 0.1205, 0.1282, 0.9897], ["O", 0.7191, 0.33, 0.8413], ["O", 0.4831, 0.3362, 0.9487], ["Er", 0.3965, 0.56, 0.9086], ["O", 0.0224, 0.4148, 0.4781], ["O", 0.6883, 0.2475, 0.5592], ["Si", 0.4321, 0.0478, 0.8295], ["O", 0.4444, 0.2386, 0.7485], ["O", 0.642, 0.8016, 0.7011], ["O", 0.0652, 0.6371, 0.5869], ["O", 0.9156, 0.9476, 0.6432], ["Er", 0.9068, 0.3535, 0.8185], ["O", 0.4825, 0.5182, 0.4895], ["Er", 0.3428, 0.0018, 0.6393], ["O", 0.1924, 0.2117, 0.4738], ["O", 0.605, 0.1397, 0.9737], ["Si", 0.0686, 0.1243, 0.8258], ["O", 0.5633, 0.5045, 0.8814], ["Si", 0.6768, 0.5989, 0.6161], ["Si", 0.8245, 0.2681, 0.7232], ["Er", 0.1581, 0.3569, 0.8975], ["O", 0.2422, 0.9776, 0.9444], ["O", 0.6294, 0.1346, 0.4482], ["O", 0.8389, 0.6185, 0.6999], ["Si", 0.4703, 0.7269, 0.5712], ["O", 0.4758, 0.8346, 0.5364], ["O", 0.1152, 0.27, 0.8312], ["Er", 0.5971, 0.848, 0.7775], ["O", 0.0975, 0.6477, 0.9861], ["O", 0.0628, 0.5336, 0.7083], ["O", 0.6154, 0.7355, 0.8347], ["O", 0.6429, 0.0061, 0.5453], ["Er", 0.7208, 0.0019, 0.6869], ["O", 0.1544, 0.7281, 0.7774], ["Er", 0.878, 0.7082, 0.549], ["O", 0.4583, 0.0231, 0.4872], ["Si", 0.1092, 0.9234, 0.5083], ["O", 0.4135, 0.7824, 0.6155], ["O", 0.8693, 0.5367, 0.8017], ["O", 0.3707, 0.9945, 0.7875], ["Si", 0.0401, 0.8916, 0.663], ["O", 0.2772, 0.4125, 0.5332], ["O", 0.9502, 0.3955, 0.8885], ["Er", 0.6316, 0.2984, 0.6268], ["O", 0.8047, 0.6774, 0.6152], ["Er", 0.0239, 0.0674, 0.5917], ["O", 0.4529, 0.1948, 0.8351], ["O", 0.2358, 0.4874, 0.9475], ["Er", 0.9845, 0.2163, 0.4925], ["O", 0.415, 0.752, 0.7584], ["O", 0.4818, 0.7391, 0.9445], ["O", 0.0765, 0.9521, 0.7084], ["Er", 0.0757, 0.4614, 0.5491], ["O", 0.0705, 0.2519, 0.5509], ["O", 0.2629, 0.1991, 0.9085], ["Si", 0.7321, 0.1078, 0.5684], ["O", 0.4835, 0.3019, 0.6744], ["O", 0.8613, 0.1309, 0.7075], ["O", 0.2053, 0.834, 0.4816], ["Er", 0.6597, 0.5463, 0.8217], ["Er", 0.2134, 0.7158, 0.6249], ["O", 0.6838, 0.0149, 0.7568], ["O", 0.4135, 0.0559, 0.5702], ["Er", 0.3172, 0.6307, 0.801], ["Si", 0.4299, 0.18, 0.7011], ["O", 0.9102, 0.8418, 0.9858], ["O", 0.8725, 0.8745, 0.4436], ["O", 0.8238, 0.4769, 0.959], ["O", 0.6399, 0.6141, 0.9854], ["O", 0.5637, 0.9754, 0.8326], ["Si", 0.4977, 0.9825, 0.5359], ["O", 0.285, 0.5815, 0.6761], ["O", 0.714, 0.1051, 0.6207], ["O", 0.7483, 0.3411, 0.6856], ["O", 0.1493, 0.9245, 0.6258], ["O", 0.1689, 0.0234, 0.5405], ["Er", 0.7061, 0.4239, 0.5308], ["Si", 0.2032, 0.4868, 0.7063], ["Si", 0.8843, 0.3631, 0.9332], ["O", 0.5863, 0.5903, 0.6563], ["O", 0.6285, 0.5925, 0.7443], ["O", 0.1225, 0.0442, 0.8671], ["O", 0.9172, 0.1353, 0.8248], ["O", 0.7848, 0.0053, 0.9486], ["Si", 0.7269, 0.6879, 0.7223], ["Er", 0.5623, 0.3092, 0.883], ["O", 0.052, 0.7432, 0.6661], ["O", 0.8701, 0.0924, 0.5497], ["O", 0.6051, 0.6631, 0.5747]]}, "definitions": "The barrier for holes is the channel's valence edge less the insulator's, and that for electrons is the insulator's conduction edge less the channel's. By our own rule, the glass's valence edge passes over one filled level for every 20 anions, which in oxides usually puts it 0.2 to 0.7 eV under the highest, and with nitrogen can put it further. Its conduction edge passes over up to as many empty levels that are spread over fewer than ten atoms.", "run_times": ["r²SCAN and HSE06 on the channel's crystal in our DFT code (8 atoms): 26 s on 16 vCPUs (Intel Xeon).", "melt, quench and vibrations of the glass with PET-MAD, 6 runs (108 atoms): 852 to 1,133 s each on 4 vCPUs (Intel Xeon).", "r²SCAN relaxation of the glass in our DFT code, 6 runs (108 atoms): 168 to 344 s each on 16 vCPUs (AMD EPYC).", "levels of the glass in our DFT code, once with HSE06 and twice with dielectric-dependent PBE0, 6 runs (108 atoms): 267 to 700 s each on 16 vCPUs (AMD EPYC, Intel Xeon).", "melt and quench of the insulator on the channel with PET-MAD, 10 runs (220 atoms): 887 to 1,510 s each on 16 vCPUs (AMD EPYC, Intel Xeon).", "r²SCAN relaxation of the stack in our DFT code, 10 runs (220 atoms): 114 to 367 s each on 16 vCPUs (AMD EPYC, Intel Xeon)."]}